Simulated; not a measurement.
{"formula": "LaRuIn", "space_group": "C2/m", "property": "orbital make-up of the electronic states", "method": {"name": "r²SCAN, with Löwdin's projections of the states", "program": "our DFT code", "known_error": "In our tests on 61 crystals, our DFT code and VASP agreed within 0.05 eV on a centre and 1 point on a share nine times in ten, but another choice of orbitals often changes a share by 10 to 60% of itself, and typically moves a centre by 0.1 eV, or by 0.3 for an early metal's d and 0.7 for a metal's p."}, "notes": ["Our DFT code projects the states on free atoms' orbitals, made orthogonal by Löwdin's method, and our own script averages over energy, so counts and shares are approximate.", "A shell's centre is the mean energy of the middle 80% of its filled states, over all its element's atoms, and its marks are the means around their 10% and 90% points. Its count includes its share of the bonds, so a formally empty shell has one too.", "Energies are from the Fermi level, and states are counted down to −12 eV, or −17 for La 5d, In 5s and In 5p. A shell may have gaps between its marks, so its centre is a mean and needn't be a level. Weight in a distant band can pull a mark far out, and the centre too.", "Densities of states are of both spins, and are converged to about 5%, except beside narrow peaks and in dips. Those at the Fermi level are averaged over about 0.1 eV, so beside a steep edge they take in its tail.", "The rest of the states lies in shells that aren't named, such as most elements' outer s, or in no orbital, as between the atoms. Most metals' empty p shells aren't projected on, so their neighbours' counts and shares take in part of that weight.", "The d shell of La is wide enough to take in part of the neighbours' states, so its weight in the filled states and at the Fermi level can be too high.", "The f shell of La is empty in the free atom, so its count is mixed in from other states, and its weight in the filled states and at the Fermi level depends much on the projection.", "These states are calculated without spin–orbit coupling, which would split In 5p."], "values": {"filled_shells": {"La 5d": {"electrons_per_atom": 2.1, "centre_eV": -2.18, "lower_mark_eV": -5.1, "upper_mark_eV": -0.5}, "La 4f": {"electrons_per_atom": 0.2, "centre_eV": -1.49, "lower_mark_eV": -3.3, "upper_mark_eV": -0.3}, "Ru 4d": {"electrons_per_atom": 7.4, "centre_eV": -2.13, "lower_mark_eV": -3.4, "upper_mark_eV": -0.7}, "In 5s": {"electrons_per_atom": 1.1, "centre_eV": -5.85, "lower_mark_eV": -7.4, "upper_mark_eV": -2.5}, "In 5p": {"electrons_per_atom": 1.9, "centre_eV": -2.5, "lower_mark_eV": -5.7, "upper_mark_eV": -0.6}}, "states_at_the_fermi_level_per_eV_per_atom": 0.54, "mean_states_per_eV_per_atom_in_ranges_from_the_fermi_level": {"−1.5 to 0 eV": 0.9, "−0.3 to 0 eV": 0.55, "0 to 0.3 eV": 0.67, "0 to 1.5 eV": 0.8}, "shares_at_the_fermi_level_percent": {"Ru 4d": 35, "La 5d": 31, "In 5p": 18, "La 4f": 4, "In 5s": 3, "the rest": 9}, "states_at_the_fermi_level_per_eV_per_atom_of_its_element": {"La 5d": 0.49, "La 4f": 0.061, "Ru 4d": 0.56, "In 5s": 0.048, "In 5p": 0.3}}, "structure": {"cell": {"a": 10.46, "b": 4.597, "c": 7.322, "beta": 126.15}, "sites": [["La", "4i", 0.0809, 0, 0.326], ["Ru", "4i", 0.3631, 0, 0.3435], ["In", "4i", 0.3108, 0, 0.916]], "relaxed_in": "r²SCAN", "starting_structure": "a calculated one from the Alexandria database"}, "ground_state": {"method": "r²SCAN", "program": "our DFT code", "energy_above_hull_meV_per_atom": 71, "magnetic_order": "none"}, "notes_on_the_results": {"notes": ["Within 1.5 eV of the Fermi level the density of states, per eV and atom and averaged over about 0.1 eV, is highest (1.42) at −1.10 eV. Within 1.5 eV of the Fermi level it is lowest (0.52) at −0.10 eV."]}, "run_times": {"this_property": ["Our DFT code, r²SCAN single point with density of states (6 atoms, 9×9×9 k-mesh, 16×16×16 k-mesh for the density of states): 51 s on 16 vCPUs (Intel Xeon)."]}}